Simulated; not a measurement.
{"formula": "Ag2TiO3", "space_group": "C2/c", "property": "surface energy and band edges", "of": {"face": "(3 1 -1)", "termination": "half a plane of O, with half a plane of O at 0.11 Å and Ag at 0.44 Å beneath it as cut"}, "method": {"name": "r²SCAN on a slab, with HSE06 for the band edges that are marked so", "program": "dft", "known_error": "In our tests on ten faces, ionisation energies were on average 0.4 eV off in HSE06 and 0.8 in r²SCAN, and up to 1.1 and 1.7 too low (MgO), and seven faces' affinities 0.3 and 0.4 eV off on average, and up to 0.9 and 1.2; the surface energy is untested."}, "notes": ["The band edges are the crystal's own, and leave out the face's states in the gap.", "The cut isn't flat, but goes round some atoms.", "The slab is bare and stoichiometric. A learned potential (PET-OMat) chose its cut and starting positions, from which r²SCAN relaxed it, with its middle held. A reconstruction may have been missed.", "The remaining notes are on the crystal's structure and ground state.", "r²SCAN puts Cu's and Ag's filled d levels too high, so such a compound's gap is typically 0.8 to 1.5 eV too narrow, and can close."], "caution": "Some of these results are doubtful; see the notes after them.", "values": {"surface_energy_J_per_m2": 0.54, "ionisation_energy_eV": 6.25, "electron_affinity_eV": 4.59, "ionisation_energy_hse06_eV": 6.92, "electron_affinity_hse06_eV": 4.28, "gap_at_face_eV": 1.56, "filled_surface_states_above_valence_top_eV": 0.1, "tensile_surface_stress_averaged_over_directions_N_per_m": 0.4, "outer_atoms_move_out_from_slab_middle_A": {"O": 0.03}}, "structure": {"cell": {"a": 17.148, "b": 7.708, "c": 5.001, "beta": 104.95}, "sites": [["Ag", "8f", 0.0945, 0.0939, 0.0846], ["Ag", "8f", 0.2498, 0.3721, 0.2346], ["Ti", "8f", 0.0767, 0.3785, 0.6191], ["O", "4e", 0, 0.4265, 0.25], ["O", "4e", 0, 0.7653, 0.25], ["O", "8f", 0.134, 0.1945, 0.5372], ["O", "8f", 0.1352, 0.4314, 0.9892]], "relaxed_in": "r²SCAN", "starting_structure": "a measured one from the Crystallography Open Database", "slab": {"atoms": 120, "thickness_A": 18.5, "surface_cell": {"a": 9.19, "b": 9.55, "gamma": 100.3}}}, "ground_state": {"method": "r²SCAN", "program": "dft", "energy_above_hull_meV_per_atom": 9, "magnetic_order": "none"}, "notes_on_the_results": {"notes": ["Relaxing forms new Ag–O bonds of 2.11 Å in place of severed ones.", "The surface energy isn't converged with thickness: a thinner slab gives 0.61 J/m².", "The surface stress isn't converged with thickness: a thinner slab gives 0.9 N/m.", "The cut breaks 6.9 Ti–O (1.96 to 2.21 Å) and 2.3 Ag–O (2.32 Å) bonds per nm², besides 4.6 Ag–Ag (2.89 to 3.18 Å) and 4.6 Ag–O (2.77 to 3.08 Å) contacts, for the two new faces together."]}, "run_times": {"this_property": ["The learned potential PET-OMat, first guess at the structure, which DFT may not use (24 atoms): 16 s on 4 vCPUs (Intel Xeon).", "The learned potential PET-OMat, screening and relaxations of candidate slabs, 3 runs (at most 128 atoms): from 1.9 min (1 face) to 18 min (16 faces) on 16 vCPUs (AMD EPYC), summing to 23 min.", "r²SCAN relaxation in a fixed cell (72 atoms, 4 k-points, cell with vacuum, 8 steps): 6 s on one H100 GPU.", "r²SCAN relaxation in a fixed cell, 6 runs (cell with vacuum): from 43 s (48 atoms, 8 k-points, 8 steps) to 2.7 min (72 atoms, 8 k-points, 10 steps) on 16 vCPUs (Intel Xeon), summing to 10 min.", "r²SCAN relaxation in a fixed cell (48 atoms, 8 k-points, cell with vacuum, 8 steps): 1.7 min on 4 vCPUs (AMD EPYC 9R45).", "r²SCAN single point, 5 runs: from 15 s (24 atoms, 48 k-points) to 2.4 min (72 atoms, 9 k-points, cell with vacuum) on 4 vCPUs, summing to 5.2 min.", "r²SCAN single point, 10 runs (cell with vacuum): from 21 s (72 atoms, 4 k-points) to 94 s (120 atoms, 9 k-points) on 16 vCPUs, summing to 7.7 min.", "r²SCAN single point with band energies, 4 runs (cell with vacuum): from 2.2 min (72 atoms, 12 k-points, bands at 22 k-points) to 3.6 min (120 atoms, 9 k-points, bands at 17 k-points) on 16 vCPUs (Intel Xeon), summing to 11 min.", "r²SCAN single point with band energies, 2 runs (24 atoms, bands at 1 k-point): 15 s (32 k-points) and 15 s (30 k-points) on 4 vCPUs (Intel Xeon).", "HSE06 single point with band energies (24 atoms, 32 k-points, bands at 1 k-point): 37 s on 16 vCPUs (AMD EPYC).", "HSE06 single point, 3 runs (cell with vacuum): from 1.9 min (48 atoms, 6 k-points) to 4.3 min (72 atoms, 4 k-points) on 16 vCPUs (Intel Xeon), summing to 8.8 min.", "Together these used 17 vCPU-hours and 6 s of an H100.", "These runs were for 4 cuts of its faces together."]}}